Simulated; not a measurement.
{"formula": "Ru2MnSi", "space_group": "Fm-3m", "property": "relaxed structure and ground state", "method": {"name": "rev-vdW-DF2", "program": "VASP 6.6.1", "in_general": "The crystal is relaxed with density functional theory in VASP, a plane-wave PAW code, using rev-vdW-DF2, a nonlocal van der Waals functional, with spin. DFT starts from a learned potential's guess (PET-MAD or PET-OMat) where that lies near the starting structure, and from the starting structure too where the guess goes far. A few collinear magnetic orders are tried wherever a moment survives, and the relaxation keeps the starting symmetry unless such an order lowers it. All this is at 0 K, for perfectly ordered crystals, without zero-point energy, spin–orbit coupling or a Hubbard U. VASP gives the energies, forces and stresses, and our own optimiser moves the atoms and the cell, with the stress corrected for the finite cutoff.", "caveats": ["This functional's exchange is a GGA's, which makes a magnetic insulator's gap far too narrow, or closes it. In our test rev-vdW-DF2 gave NiCl₂ 1.0 eV, where HSE06 gave 4.2."]}, "notes": ["This functional's exchange is a GGA's, which makes a magnetic insulator's gap far too narrow, or closes it. In our test rev-vdW-DF2 gave NiCl₂ 1.0 eV, where HSE06 gave 4.2."], "structure": {"cell": {"a": 5.885}, "sites": [["Ru", "8c", 0.25, 0.25, 0.25], ["Mn", "4a", 0, 0, 0], ["Si", "4b", 0.5, 0.5, 0.5]], "relaxed_in": "rev-vdW-DF2", "starting_structure": "a calculated one from the Materials Cloud three-dimensional crystals database, as copied in the data set Massive Atomic Diversity", "before_relaxation": {"space_group": "Fm-3m", "cell": {"a": 5.844}, "sites": [["Ru", "8c", 0.25, 0.25, 0.25], ["Mn", "4a", 0, 0, 0], ["Si", "4b", 0.5, 0.5, 0.5]]}}, "values": {"volume_Å3_per_atom": 12.74, "density_g_per_cm3": 9.29, "formation_energy_eV_per_atom": -0.431, "band_gap_eV": 0.0, "magnetic_order": "antiferromagnetic", "net_spin_moment_μB_per_formula_unit": 0.0, "largest_atomic_spin_moment_μB": 2.91}, "notes_on_the_results": {"notes": ["Relaxed Ru₂MnSi: space group Fm-3m, 4 atoms in the primitive cell, 12.74 Å³ per atom, 9.29 g/cm³", "Neighbours: Ru has 4 Mn at 2.55 Å, 4 Si at 2.55 Å and 6 Ru at 2.94 Å. Mn has 8 Ru at 2.55 Å and 6 Si at 2.94 Å. Si has 8 Ru at 2.55 Å and 6 Mn at 2.94 Å.", "Formation energy: −0.431 eV per atom, from hcp Ru (space group P6_3/mmc), antiferromagnetic γ-Mn (space group I4/mmm, not its usual form) and Si (space group Fd-3m).", "Magnetism: antiferromagnetic, with no net moment. Spins are opposed in half of the Mn–Mn pairs at 4.16 Å and in all at 5.88 Å. The spins form alternating (111) layers, 3.4 Å apart. The moments within atomic spheres, whose radii are about 0.4 of each atom's shortest bond and so grow with it, are Ru ±0.08, Mn ±2.91 μB.", "This is the lowest state found from five collinear starts. On the structure relaxed from parallel spins, rougher runs with fewer k-points give the states these energies in meV per Mn, by the share of Mn–Mn pairs that are opposed: this order (half at 4.16 Å and all at 5.89 Å), −40; parallel, 0; 2/3 at 4.16 Å and none at 5.89 Å, +52; 2/3 at 4.16 Å and 1/3 at 5.89 Å, +67. With each relaxed and with the full k-points, this state lies 40 meV per Mn below parallel spins. The list leaves out the state without moments, which lies at +999.", "Band gap (rev-vdW-DF2): none, so it is a metal. The density of states at the Fermi level, averaged over about 0.1 eV, is 0.60 per eV per atom."]}, "run_times": {"this_calculation": ["VASP, rev-vdW-DF2 single point, 7 runs: from 22 s (4 atoms, 8×8×8 k-mesh, light settings) to 3.0 min (8 atoms, 500 k-points, spin-polarised) on 16 vCPUs, summing to 8.2 min.", "VASP, rev-vdW-DF2 single point (16 atoms, 128 k-points, spin-polarised, light settings): 2.8 min on 32 vCPUs (Intel Xeon).", "The learned potential PET-OMat, finite-difference Hessian to precondition DFT's relaxation, 4 runs: from 7 s (4 atoms) to 8 s (8 atoms) on 4 vCPUs (Intel Xeon), summing to 30 s.", "VASP, rev-vdW-DF2 relaxation, 4 runs (spin-polarised): from 1.7 min (4 atoms, 7×7×7 k-mesh, 3 steps) to 9.0 min (8 atoms, 500 k-points, 3 steps) on 16 vCPUs, summing to 19 min.", "VASP, rev-vdW-DF2 single point with band energies (8 atoms, 500 k-points, bands at 150 k-points, spin-polarised): 4.8 min on 16 vCPUs (Intel Xeon).", "Together these used 9.9 vCPU-hours."]}}